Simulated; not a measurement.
{"formula": "C12H30Cl3CoN6", "space_group": "R-3", "property": "spin–orbit splittings at the band edges", "method": {"name": "r²SCAN with spin–orbit coupling", "program": "dft", "known_error": "In our tests on 11 semiconductors with no atom heavier than tellurium, r²SCAN's split-off energies were typically 5% under the measured ones (in Carrier and Wei, arXiv:cond-mat/0403409), while its gaps are usually too narrow, and its spin splittings have had only one test against measurement (Sakano et al., arXiv:1205.3005)."}, "notes": ["The bands, and so the gap, were made self-consistent with spin–orbit coupling, with no atom moved.", "The crystal has an inversion, which with time reversal keeps every level twofold, so no band's spins are split.", "Coordinates of k are in the reciprocal axes of the conventional cell.", "The remaining notes are on the crystal's structure and ground state.", "In a crystal of molecules, the gap in r²SCAN+rVV10 was typically 35 to 45% narrower than by G₀W₀ in our tests."], "caution": "The crystal's structure or ground state is in some doubt; see the notes after the results.", "values": {"r²SCAN_gap_without_the_coupling_eV": 2.59, "r²SCAN_gap_with_the_coupling_eV": 2.56, "valence_top_at": "zone-boundary point k = (0, 0, 1.5)", "conduction_bottom_at": "near k = (0, 0.42, 0.58)", "valence_split_off_energy_eV": 0.1, "valence_spin_splitting_meV": 0, "valence_spin_splitting_coefficient_α_eV_Å": 0, "conduction_spin_splitting_meV": 0, "conduction_spin_splitting_coefficient_α_eV_Å": 0}, "structure": {"cell": {"a": 9.018, "c": 18.615}, "sites": [["N", "18f", 0.1004, 0.2184, 0.9455], ["H", "18f", 0.0171, 0.7544, 0.2568], ["H", "18f", -0.0069, 0.2783, 0.6131], ["H", "18f", 0.0263, 0.8304, 0.691], ["H", "18f", 0.0135, 0.4504, 0.7581], ["H", "18f", 0.0583, 0.1907, 0.8934], ["Co", "3a", 0, 0, 0], ["C", "18f", -0.0081, 0.3792, 0.6451], ["C", "18f", 0.0027, 0.7117, 0.9449], ["Cl", "3b", 0, 0, 0.5], ["Cl", "6c", 0, 0, 0.1961]], "relaxed_in": "r²SCAN+rVV10", "starting_structure": "a measured one from the Crystallography Open Database"}, "ground_state": {"method": "r²SCAN+rVV10", "program": "dft", "energy_above_hull_meV_per_atom": 122, "magnetic_order": "none"}, "notes_on_the_results": {"notes": ["Without the coupling, the valence edge at the zone-boundary point k = (0, 0.5, 1) has three levels within 74 meV. With it, the second pair of levels there lies 45 meV lower than the first, and the third 139 meV lower. That fits one threefold level which the crystal field has split, with a split-off energy of 104 meV, though the levels' orbitals weren't examined.", "Without the coupling, the conduction edge isn't a threefold level that lies clear of the other bands, so it gets no split-off energy.", "The remaining notes are on the crystal's structure and ground state.", "The crystal's relaxation moved far from the starting structure.", "Its volume ends 6% larger and its cell's c ends 11% longer than in the measured structure from which it began, which is beyond the usual error."]}, "run_times": {"this_property": ["r²SCAN single point (52 atoms, 3×3×3 k-mesh): 9 s on 4 vCPUs (AMD EPYC).", "r²SCAN single point (52 atoms, 80 k-points): 8 s on 16 vCPUs (AMD EPYC).", "r²SCAN single point with band energies, 2 runs (52 atoms, 3×3×3 k-mesh): 9 s (bands at 43 k-points) and 10 s (bands at 40 k-points) on 16 vCPUs (AMD EPYC).", "r²SCAN+SOC single point with band energies (52 atoms, 3×3×3 k-mesh, with a search for the band edges over many further k-points): 16 s on 16 vCPUs (AMD EPYC).", "Together these used 12 vCPU-minutes."]}}